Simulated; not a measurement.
{"formula": "HgCdAt4", "space_group": "P-4m2", "property": "orbital make-up of the electronic states", "method": {"name": "r²SCAN+rVV10, with Löwdin's projections of the states", "program": "our DFT code", "known_error": "In our tests on 61 crystals, our DFT code and VASP agreed within 0.05 eV on a centre and 1 point on a share nine times in ten, but another choice of orbitals often changes a share by 10 to 60% of itself, and typically moves a centre by 0.1 eV, or by 0.3 for an early metal's d and 0.7 for a metal's p."}, "notes": ["Our DFT code projects the states on free atoms' orbitals, made orthogonal by Löwdin's method, and our own script averages over energy, so counts and shares are approximate.", "A shell's centre is the mean energy of the middle 80% of its filled states, over all its element's atoms, and its marks are the means around their 10% and 90% points. Its count includes its share of the bonds, so a formally empty shell has one too.", "In our tests against measurement (in arXiv:1505.05245 and arXiv:2007.11150), r²SCAN put the d states of Zn and Cd 1.6 to 3.2 eV too high.", "Energies are from the valence-band top, and states are counted down to −17 eV. A shell may have gaps between its marks, so its centre is a mean and needn't be a level. Weight in a distant band can pull a mark far out, and the centre too.", "The shares of the highest filled and the lowest empty state are means over any states that are degenerate with them. Those within 0.3 eV can differ, since a flatter band nearby can outweigh that state.", "These states are calculated without spin–orbit coupling, which would split At 6p and Hg 5d, and could mix or swap the make-up of the band edges.", "The remaining notes are on the crystal's structure and ground state.", "Nearly all the compounds of At from which the hull is built are copies of like elements' compounds, so a missing competing phase is likelier than usual.", "Spin–orbit coupling, left out unless a result names it, is strong in At. In our r²SCAN tests it raised four astatides' formation energies by 0.2 eV per At atom, lowered KAtF₄'s by as much, and narrowed the astatides' gaps by up to 0.9 eV.", "The ground state's two gaps alone don't show whether spin–orbit coupling has inverted the bands.", "Without spin–orbit coupling, a narrow gap in r²SCAN+rVV10 of a compound of Sb, Te, Hg or Tl can be too wide as well as too narrow.", "With spin–orbit coupling a gap in r²SCAN+rVV10 is usually too narrow, unless the bands are inverted, so it needn't be nearer the real one than the gap without."], "caution": "Some of these results are doubtful; see the notes after them.", "structure": {"cell": {"a": 4.492, "c": 12.872}, "sites": [["Hg", "1a", 0, 0, 0], ["Cd", "1c", 0.5, 0.5, 0.5], ["At", "2g", 0, 0.5, 0.1433], ["At", "2g", 0, 0.5, 0.6418]], "relaxed_in": "r²SCAN+rVV10", "starting_structure": "a guess, made by putting other elements into another crystal's structure, with its cell estimated from like compounds, by learned potentials and a fit to DFT's volumes"}, "values": {"filled_shells": {"Hg 5d": {"electrons_per_atom": 10.0, "centre_eV": -6.45, "lower_mark_eV": -6.7, "upper_mark_eV": -5.9}, "Cd 4d": {"electrons_per_atom": 10.0, "centre_eV": -8.32, "lower_mark_eV": -8.4, "upper_mark_eV": -8.2}, "At 6p": {"electrons_per_atom": 5.4, "centre_eV": -1.68, "lower_mark_eV": -3.8, "upper_mark_eV": -0.5}}, "shares_within_0.3_eV_of_the_valence_band_top_percent": {"At 6p": 97, "Hg 5d": 2, "the rest": 1}, "shares_within_0.3_eV_of_the_conduction_band_bottom_percent": {"At 6p": 41, "the rest": 59}, "shares_of_the_highest_filled_state_percent": {"At 6p": 97, "Hg 5d": 3}, "shares_of_the_lowest_empty_state_percent": {"At 6p": 36, "the rest": 64}}, "ground_state": {"method": "r²SCAN+rVV10", "program": "our DFT code", "energy_above_hull_meV_per_atom": 13, "magnetic_order": "none"}, "notes_on_the_results": {"notes": ["The rest of the states lies in shells that aren't named, such as most elements' outer s, or in no orbital, as between the atoms. At the conduction-band bottom it is so large that the named shells are a poor description. Most metals' empty p shells aren't projected on, so their neighbours' counts and shares take in part of that weight."]}, "run_times": {"this_property": ["Our DFT code, r²SCAN+rVV10 single point with density of states (6 atoms, 108 k-points, 845-point k-mesh for the density of states): 41 s on 16 vCPUs (Intel Xeon)."]}}